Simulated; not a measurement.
{"formula": "Rb4NaNp3O12", "space_group": "I4/mmm", "property": "orbital make-up of the electronic states", "method": {"name": "r²SCAN+U (U = 1 eV on Np), with Löwdin's projections of the states", "program": "dft", "known_error": "We haven't tested it with a U on an f shell, and without a U another choice of orbitals often changes a share by 10 to 60% of itself, and typically moves a centre by 0.1 eV, or by 0.3 for an early metal's d and 0.7 for a metal's p."}, "notes": ["The DFT code projects the states on free atoms' orbitals, made orthogonal by Löwdin's method, and our own script averages over energy, so counts and shares are approximate.", "A shell's centre is the mean energy of the middle 80% of its filled states, over all its element's atoms, and its marks are the means around their 10% and 90% points. Its count includes its share of the bonds, so a formally empty shell has one too.", "What a shell has below the lowest energy that is counted, as in the 2s bands of N, O and F, is left out, so its count can be short.", "Energies are from the valence-band top, and states are counted down to −12 eV, or −17 for Rb 4p. A shell may have gaps between its marks, so its centre is a mean and needn't be a level. Weight in a distant band can pull a mark far out, and the centre too.", "The U lowers the filled states of the shell that it acts on and raises the empty ones, so these figures depend on its size.", "In reality the 5f states of Np are much changed by spin–orbit coupling and by correlation, which are left out, so their figures are only a rough guide.", "The shares of the highest filled and the lowest empty state are means over any states that are degenerate with them. Those within 0.3 eV can differ, since a flatter band nearby can outweigh that state.", "The rest of the states lies in shells that aren't named, such as most elements' outer s, or in no orbital, as between the atoms. Most metals' empty p shells aren't projected on, so their neighbours' counts and shares take in part of that weight.", "The d shell of Np is wide enough to take in part of the neighbours' states, so its weight in the filled states can be too high.", "These states are calculated without spin–orbit coupling, which would split Rb 4p.", "The remaining notes are on the crystal's structure and ground state.", "The ground state's moments on neptunium are the spins alone, without the orbital moments that spin–orbit coupling brings. The real moments on neptunium, and their order, may be quite different, or they may vanish.", "With spin–orbit coupling a gap in r²SCAN+U is usually too narrow, so it needn't be nearer the real one than the gap without.", "r²SCAN+U can choose the wrong magnetic order, or give one to a crystal that really has none.", "With a U, an order of the f orbitals can distort a crystal far more than it really does."], "caution": "The crystal's structure or ground state is in some doubt; see the notes after the results.", "values": {"filled_shells": {"Rb 4p": {"electrons_per_atom": 5.9, "centre_eV": -8.78, "lower_mark_eV": -8.9, "upper_mark_eV": -8.5}, "Np 6d": {"electrons_per_atom": 1.7, "centre_eV": -3.04, "lower_mark_eV": -5.1, "upper_mark_eV": -1.7}, "Np 5f": {"electrons_per_atom": 3.6, "centre_eV": -1.52, "lower_mark_eV": -2.8, "upper_mark_eV": 0.0}, "O 2p": {"electrons_per_atom": 4.6, "centre_eV": -1.98, "lower_mark_eV": -3.5, "upper_mark_eV": -0.4}}, "shares_within_0.3_eV_of_the_valence_band_top_percent": {"O 2p": 62, "Np 5f": 33, "the rest": 5}, "shares_within_0.3_eV_of_the_conduction_band_bottom_percent": {"Np 5f": 100}, "shares_of_the_highest_filled_state_percent": {"O 2p": 82, "Np 5f": 11, "Np 6d": 1, "the rest": 6}, "shares_of_the_lowest_empty_state_percent": {"Np 5f": 100}}, "structure": {"cell": {"a": 8.668, "c": 8.65}, "sites": [["Rb", "8f", 0.25, 0.25, 0.25], ["Na", "2a", 0, 0, 0], ["Np", "2b", 0, 0, 0.5], ["Np", "4c", 0, 0.5, 0], ["O", "4d", 0, 0.5, 0.25], ["O", "4e", 0, 0, 0.2843], ["O", "8i", 0.2849, 0, 0], ["O", "8j", 0.2576, 0.5, 0]], "relaxed_in": "r²SCAN+U (U = 1 eV on Np)", "starting_structure": "a calculated one from the Alexandria database"}, "ground_state": {"method": "r²SCAN+U", "program": "dft", "energy_above_hull_meV_per_atom": 0, "magnetic_order": "antiferromagnetic"}, "notes_on_the_results": {"notes": ["The highest energy at which Rb 4p holds most of the states is −8.60 eV, and the next band begins 4.45 eV above that.", "The remaining notes are on the crystal's structure and ground state.", "The crystal's relaxation began in space group Im-3m with 20 atoms in the primitive cell, and didn't keep that symmetry.", "The electrons with a U may settle in several states, and this is the lowest that a search found in this cell."]}, "run_times": {"this_property": ["r²SCAN+U single point with density of states (20 atoms, 4×4×4 k-mesh, 9×9×9 k-mesh for the density of states, spin-polarised): 41 s on 16 vCPUs (AMD EPYC)."]}}